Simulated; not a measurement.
{"formula": "CuAlS2", "space_group": "I-42d", "property": "the gap and the moments in HISS, a hybrid with two range separations", "method": {"name": "a middle-range hybrid, starting from the crystal as relaxed in r²SCAN", "program": "dft", "run_in": "HISS", "in_general": "HISS has exact exchange only at middle range (Lucero et al., 2012). Spin–orbit coupling and zero-point motion are left out. Allowing for those, in our tests it usually beat HSE06 in main-group semiconductors above 1.5 eV (tetrahedral ones mostly within 0.3), copper and silver halides, and wide-gap ionic crystals, though there it stays too narrow. Narrower gaps were too wide, and transition-metal oxides' by up to 3 eV. The DFT code gives the levels and the moments, and our own scripts find the band edges among them.", "caveats": ["The authors of HISS fitted its three parameters partly to the band gaps of a small set of solids, and this crystal may have been among them."]}, "notes": ["The DFT code calculated the crystal as relaxed in r²SCAN, with no atom moved, in HISS, which has exact exchange only at middle range, on PBE: at most 36%, where two electrons are 0.8 Å apart, and none where they meet or are far apart."], "structure": {"cell": {"a": 5.294, "c": 10.478}, "sites": [["Cu", "4a", 0, 0, 0], ["Al", "4b", 0, 0, 0.5], ["S", "8d", 0.2568, 0.25, 0.125]], "relaxed_in": "r²SCAN", "starting_structure": "a measured one from the Crystallography Open Database"}, "values": {"band_gap_by_HISS_in_eV": 3.63, "excess_of_the_least_direct_gap_over_the_band_gap_by_HISS_in_eV": 0}, "notes_on_the_results": {"notes": ["Band gap (HISS): 3.63 eV, direct, at Γ. r²SCAN's own gap is 2.28 eV, and direct."]}, "run_times": {"this_calculation": ["HISS single point with band energies (8 atoms, 75 k-points, bands at 5 k-points): 38 s on 16 vCPUs (Intel Xeon)."]}}